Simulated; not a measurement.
{"series": "A free film of tetragonal (P4₂/nmc) HfO2 with (101) faces, 6 layers of cations thick, at its crystal's own lattice, with both faces ended alike, doped with 1 × (2 Y for Hf and 1 O vacancy) in the cell", "what_changes": "the ending", "about": "These values are gathered from the members' own records, and the series may have further members that aren't given here. A pair of members is compared in the methods that have both. The methods disagree on it if two put it in opposite orders, each by more than any stated margin, and it's otherwise too close to tell if one is within that margin. Signs are counted likewise. A percentage is null where the mean size is within the margin. Agreement between methods doesn't show that they're right.", "quantities": [{"quantity": "the segregation energy from the middle to the second layer, in eV for each atom of the first-named dopant", "methods_and_checks": ["Single points, in VASP unless another code is named, on r²SCAN+rVV10 structures that the learned potential PET-MAD searched, at 0 K with static nuclei. One-shot HSE06 is HSE06's energy and levels on r²SCAN+rVV10's orbitals, without self-consistency. Each member is in the lowest form that was found to keep its phase and its dopants' depth, and their sites in those needn't be alike. r²SCAN+rVV10's segregation energies, against 4 estimated from annealed surfaces (Y in ZrO2 and Al2O3, Ca in MgO and Mg in Al2O3): 143% off on average (our mark is 50%), and 3 are too large in size; 4 of 4 have the right sign. This missed our marks. Their trends across dopants, and the solution energies, are unchecked. A search with twice the effort, from another seed, found a lower form, by over 0.05 eV a cell, in 3 of 35 of the dopants' depths that keep their phase. The largest gain was 1.05 eV a cell, or 70% of their mean solution energy."], "members": [{"member": "bare", "note": "Its record lists doubts. With the dopants in the middle, the bonds of a face's layer change by 0.36 Å, though the film passes our mark, so the values that count from it include that rearrangement.", "r²SCAN+rVV10": -0.492, "r²SCAN": -0.49, "PBEsol": -0.469, "LDA": -0.484, "one-shot HSE06": -0.501}, {"member": "2 × (H2O taken up) on each face", "note": "The film leaves its phase with the dopants in the top layer, so no value here counts from that. The undoped film may have such a lower form too, whether or not its own record has found one, so this doesn't show that the dopants cause it.", "r²SCAN+rVV10": -0.001, "r²SCAN": 0.002, "PBEsol": 0.035, "LDA": 0.097, "one-shot HSE06": 0.01}], "agreement": {"margin": 0.03, "all methods": {"on_each_member's_sign": {"agree": 1, "disagree": 0, "too_close_to_tell": 1}, "on_each_pair's_order": {"agree": 1, "disagree": 0}}, "r²SCAN against r²SCAN+rVV10": {"on_each_member's_sign": {"agree": 1, "disagree": 0, "too_close_to_tell": 1}, "on_each_pair's_order": {"agree": 1, "disagree": 0}, "mean_difference": 0.0025, "mean_absolute_difference_as_percent_of_the_mean_size": 1.0, "mean_absolute_difference_in_changes_between_members_as_percent_of_their_mean_size": 0.2}, "PBEsol against r²SCAN+rVV10": {"on_each_member's_sign": {"agree": 1, "disagree": 0, "too_close_to_tell": 1}, "on_each_pair's_order": {"agree": 1, "disagree": 0}, "mean_difference": 0.0295, "mean_absolute_difference_as_percent_of_the_mean_size": 12.0, "mean_absolute_difference_in_changes_between_members_as_percent_of_their_mean_size": 2.6}, "LDA against r²SCAN+rVV10": {"on_each_member's_sign": {"agree": 1, "disagree": 0, "too_close_to_tell": 1}, "on_each_pair's_order": {"agree": 1, "disagree": 0}, "mean_difference": 0.053, "mean_absolute_difference_as_percent_of_the_mean_size": 21.5, "mean_absolute_difference_in_changes_between_members_as_percent_of_their_mean_size": 18.3}, "one-shot HSE06 against r²SCAN+rVV10": {"on_each_member's_sign": {"agree": 1, "disagree": 0, "too_close_to_tell": 1}, "on_each_pair's_order": {"agree": 1, "disagree": 0}, "mean_difference": 0.001, "mean_absolute_difference_as_percent_of_the_mean_size": 4.1, "mean_absolute_difference_in_changes_between_members_as_percent_of_their_mean_size": 4.1}}}, {"quantity": "the solution energy in the middle, against the dopants' and the host's own compounds, in eV for each atom of the first-named dopant", "methods_and_checks": ["Single points, in VASP unless another code is named, on r²SCAN+rVV10 structures that the learned potential PET-MAD searched, at 0 K with static nuclei. One-shot HSE06 is HSE06's energy and levels on r²SCAN+rVV10's orbitals, without self-consistency. Each member is in the lowest form that was found to keep its phase and its dopants' depth, and their sites in those needn't be alike. r²SCAN+rVV10's segregation energies, against 4 estimated from annealed surfaces (Y in ZrO2 and Al2O3, Ca in MgO and Mg in Al2O3): 143% off on average (our mark is 50%), and 3 are too large in size; 4 of 4 have the right sign. This missed our marks. Their trends across dopants, and the solution energies, are unchecked. A search with twice the effort, from another seed, found a lower form, by over 0.05 eV a cell, in 3 of 35 of the dopants' depths that keep their phase. The largest gain was 1.05 eV a cell, or 70% of their mean solution energy."], "members": [{"member": "bare", "note": "Its record lists doubts. With the dopants in the middle, the bonds of a face's layer change by 0.36 Å, though the film passes our mark, so the values that count from it include that rearrangement.", "r²SCAN+rVV10": -0.174, "r²SCAN": -0.202, "PBEsol": -0.202, "LDA": -0.208, "one-shot HSE06": -0.229}, {"member": "2 × (H2O taken up) on each face", "note": "The film leaves its phase with the dopants in the top layer, so no value here counts from that. The undoped film may have such a lower form too, whether or not its own record has found one, so this doesn't show that the dopants cause it.", "r²SCAN+rVV10": -0.381, "r²SCAN": -0.372, "PBEsol": -0.398, "LDA": -0.48, "one-shot HSE06": -0.376}], "agreement": {"margin": 0.03, "all methods": {"on_each_member's_sign": {"agree": 2, "disagree": 0}, "on_each_pair's_order": {"agree": 1, "disagree": 0}}, "r²SCAN against r²SCAN+rVV10": {"on_each_member's_sign": {"agree": 2, "disagree": 0}, "on_each_pair's_order": {"agree": 1, "disagree": 0}, "mean_difference": -0.0095, "mean_absolute_difference_as_percent_of_the_mean_size": 6.7, "mean_absolute_difference_in_changes_between_members_as_percent_of_their_mean_size": 17.9}, "PBEsol against r²SCAN+rVV10": {"on_each_member's_sign": {"agree": 2, "disagree": 0}, "on_each_pair's_order": {"agree": 1, "disagree": 0}, "mean_difference": -0.0225, "mean_absolute_difference_as_percent_of_the_mean_size": 8.1, "mean_absolute_difference_in_changes_between_members_as_percent_of_their_mean_size": 5.3}, "LDA against r²SCAN+rVV10": {"on_each_member's_sign": {"agree": 2, "disagree": 0}, "on_each_pair's_order": {"agree": 1, "disagree": 0}, "mean_difference": -0.0665, "mean_absolute_difference_as_percent_of_the_mean_size": 24.0, "mean_absolute_difference_in_changes_between_members_as_percent_of_their_mean_size": 31.4}, "one-shot HSE06 against r²SCAN+rVV10": {"on_each_member's_sign": {"agree": 2, "disagree": 0}, "on_each_pair's_order": {"agree": 1, "disagree": 0}, "mean_difference": -0.025, "mean_absolute_difference_as_percent_of_the_mean_size": 10.8, "mean_absolute_difference_in_changes_between_members_as_percent_of_their_mean_size": 29.0}}}]}